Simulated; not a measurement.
{"material": "amorphous SiO₂/largely crystalline HfO₂ with an oxide layer of 75% Zr and 25% Sc", "family": "dipole layers between amorphous silica and largely crystalline hafnia", "design": {"dopant": "Zr", "codopant": "Sc", "share": 25}, "added_cations_1e14_per_cm2": {"Sc": 1.81, "Zr": 5.44}, "method": "Learned potentials made this structure. NEP89 quenched the two films, and PET-MAD relaxed them, and then, with every mass set to 25 u, melted the middle of the stack at 5000 K, held it at 3200 K for 4.5 ps, cooled it to 1400 K in 9 ps and then to 100 K, and relaxed it. r²SCAN at 500 eV (PAW, Γ point, dipole correction) then relaxed it for up to 12 steps, towards 0.12 eV/Å. Atoms tagged 0 stayed where the potentials put them, and those tagged 2 moved as one body. The undoped stacks' and crystalline oxides' values were calculated beforehand in the DFT code, with the same PAW files. A threshold shift is the vacuum step of a blank, which is the same stack with a layer of HfO₂, less this stack's.", "check_against_measurements": "This method missed its check: for six elements, differences between mean shifts were 0.32 V off, where 0.25 was allowed and predicting no change gives 0.44. That supports a large change's direction, and not its size. The other quantities are unchecked. Measured with Sc alone, in other stacks: −0.05 V for a whole film of its oxide, with fixed charge taken out (Adachi et al., ECS Transactions 11(4), 157, 2007). No measured shift was compared for Zr.", "limits": "There is no silicon channel, gate metal or fixed charge, and the layer was put at the interface by hand. The potentials have no explicit long-range electrostatics. PET-MAD's energies favour large dipoles more than r²SCAN's do, so it probably exaggerates differences between layers. The slab's free faces can set its gap. The melt's height is fixed by an assumed volume for each oxide, which the added thickness mostly repeats.", "note": "This is one small glass. Its step scatters from glass to glass by 0.6 to 1.2 V, depending on the layer, so only the mean of many is a prediction. A state's shares are as the DFT code divides it among the atoms, and another division would give other shares.", "zero_of_the_shifts": "The blank only adds HfO₂ to HfO₂, which should shift nothing, yet its vacuum step lies 0.26 ± 0.05 V from that of the stack with no layer, for an unknown cause. So the zero of these shifts is unsure by about that much, and those from the blank were mostly more negative than the measured ones. This layer's mean shift is negative from the blank and positive from the stack with no layer, so the calculation doesn't show which way it moves a threshold.", "threshold_shift_of_all_cells_V": {"mean": -0.095, "standard_error": 0.066, "cells": 127, "mean_from_the_stack_with_no_layer": 0.167}, "r2SCAN": {"vacuum_step_hafnia_less_silica_eV": -1.894, "slab_gap_eV": 3.96, "highest_filled_state_shares": {"O": 0.95, "Si": 0.01, "Hf": 0.01, "Zr": 0.03, "Sc": 0.0}, "lowest_empty_state_shares": {"O": 0.4, "Si": 0.0, "Hf": 0.6, "Zr": 0.0, "Sc": 0.0}, "threshold_shift_V": 0.394, "largest_force_left_eV_per_angstrom": 0.093, "dopants": {"Sc": {"effective_coordination_number": 5.37, "oxygen_bond_angstrom": 2.118, "share_of_its_oxygens_on_Si": 0.0, "share_of_its_oxygens_on_Hf": 0.9}, "Zr": {"effective_coordination_number": 4.85, "oxygen_bond_angstrom": 2.049, "share_of_its_oxygens_on_Si": 0.38, "share_of_its_oxygens_on_Hf": 0.5}}, "Si_O_Si_bridges": 41, "oxygens_on_one_Si": 14, "O_O_bonds": 0}, "structure_from_the_learned_potentials": {"cell_angstrom": [10.5, 10.5, 29.0], "elements": "O Si O O O O Si O O O Si O O O Si O O Si O Si O Si O O O Si O Si Si O Si Si O O O O Si O O O O O Si O O O O O Si Si Si Si O O O O O O O O Si O O Si Si Si O O Si O Si O O Hf O Hf Hf Hf Hf O Hf O Hf Hf O O Hf O Hf O Hf O Hf O O Hf O O O Hf O Hf O O O O O O O O O O Hf O O O O O O O O O O O Hf Hf Hf O Hf O O Hf O O O O Hf O Hf O Hf O O O Zr Zr Sc O O O Zr O O O O Zr Zr O O O O O O Zr Sc O O", "tags": "01010000100110100100010101110100001000111101111011010101101111101001001111221122122112121211222211111221222112212122211112221221111212111222212111111111111111111111111", "positions_angstrom": [[2.121, 7.28, 5.175], [6.582, 8.766, 9.873], [10.264, 1.556, 7.91], [4.052, 5.122, 13.499], [2.691, 8.242, 7.664], [8.355, 8.876, 6.729], [4.831, 10.38, 6.058], [0.05, 10.174, 5.949], [9.268, 0.008, 12.582], [6.27, 8.581, 8.297], [0.687, 0.964, 6.686], [4.026, 0.242, 12.418], [1.467, 2.39, 9.81], [10.127, 7.461, 5.546], [2.607, 9.974, 12.515], [0.096, 8.623, 7.962], [5.405, 4.219, 6.324], [5.212, 6.095, 10.069], [1.073, 3.748, 7.514], [0.381, 2.865, 8.669], [3.674, 9.359, 5.48], [9.369, 3.618, 11.04], [3.021, 3.514, 5.652], [8.048, 9.274, 10.363], [0.8, 4.905, 5.191], [5.512, 5.161, 12.837], [9.24, 5.833, 16.642], [7.325, 10.423, 18.77], [0.868, 6.426, 5.758], [5.5, 4.986, 11.213], [1.425, 3.586, 5.939], [3.498, 0.993, 8.281], [4.831, 1.484, 5.584], [4.603, 10.494, 7.651], [7.958, 2.98, 11.46], [6.742, 6.724, 6.567], [9.913, 8.779, 6.499], [4.023, 2.496, 7.883], [3.573, 0.872, 9.899], [2.55, 2.948, 12.222], [1.877, 1.623, 14.869], [7.687, 7.968, 15.142], [6.857, 8.356, 6.811], [3.712, 6.622, 10.334], [2.627, 8.668, 11.606], [9.616, 3.458, 9.443], [6.258, 7.277, 10.415], [1.055, 6.288, 7.377], [2.375, 7.162, 11.034], [8.525, 9.236, 11.945], [1.317, 7.613, 8.267], [6.636, 7.909, 13.874], [0.813, 2.128, 5.536], [5.238, 8.388, 14.521], [2.126, 0.716, 7.429], [5.66, 1.895, 11.309], [1.454, 0.583, 12.046], [6.137, 9.443, 5.815], [9.548, 5.167, 11.262], [1.305, 7.314, 9.83], [4.754, 0.605, 11.001], [10.461, 2.697, 11.887], [1.749, 6.244, 12.183], [5.452, 5.758, 6.938], [6.751, 2.474, 12.36], [3.242, 7.932, 6.146], [4.287, 6.706, 6.331], [5.547, 9.847, 10.45], [4.372, 2.923, 6.34], [5.309, 5.519, 8.544], [1.42, 2.148, 11.419], [7.126, 8.924, 12.731], [4.334, 7.118, 20.804], [0.323, 6.297, 18.455], [2.491, 3.396, 21.804], [4.242, 4.81, 22.29], [2.556, 3.868, 19.628], [9.752, 3.36, 19.466], [4.241, 10.057, 22.304], [5.996, 5.922, 22.01], [7.455, 5.151, 17.853], [9.49, 3.392, 21.808], [0.741, 4.808, 22.29], [2.844, 7.785, 19.863], [7.541, 3.622, 16.164], [2.491, 0.67, 22.008], [9.702, 9.103, 19.642], [4.24, 8.684, 23.775], [2.265, 7.773, 15.421], [7.738, 3.435, 23.763], [6.224, 2.347, 15.252], [4.36, 4.533, 20.194], [9.492, 2.142, 23.392], [2.491, 8.644, 21.82], [4.238, 3.438, 23.761], [0.742, 10.056, 22.304], [2.425, 5.97, 18.831], [9.205, 5.253, 19.048], [6.521, 9.18, 18.018], [3.495, 0.51, 15.59], [4.237, 2.66, 15.049], [7.743, 4.808, 22.293], [0.741, 6.242, 23.821], [8.895, 0.178, 18.479], [4.242, 0.999, 23.82], [5.989, 3.398, 21.806], [5.989, 8.645, 21.82], [3.828, 2.09, 19.775], [9.626, 2.097, 14.919], [0.742, 0.998, 23.822], [0.744, 3.436, 23.761], [0.46, 7.244, 14.538], [2.492, 7.389, 23.399], [2.847, 3.801, 17.626], [7.747, 6.242, 23.824], [9.491, 0.665, 22.012], [5.994, 0.67, 22.01], [9.241, 5.105, 13.9], [6.135, 6.357, 16.85], [1.224, 4.132, 15.244], [1.168, 2.262, 19.348], [9.493, 5.92, 22.006], [9.49, 8.642, 21.819], [4.242, 6.243, 23.819], [5.733, 2.959, 19.646], [7.74, 10.056, 22.306], [5.992, 2.146, 23.391], [0.729, 4.663, 20.166], [2.529, 0.69, 19.35], [6.939, 6.373, 19.426], [3.591, 6.467, 15.952], [2.492, 2.146, 23.389], [3.812, 9.713, 19.975], [2.49, 5.922, 22.005], [10.189, 9.737, 15.461], [4.416, 7.593, 18.364], [5.911, 7.91, 19.803], [7.742, 0.997, 23.825], [9.493, 7.388, 23.399], [0.742, 8.683, 23.775], [5.993, 7.391, 23.401], [0.685, 7.585, 19.899], [7.737, 8.682, 23.777], [1.099, 7.547, 16.977], [10.48, 0.601, 14.099], [9.568, 7.882, 15.95], [4.173, 5.532, 17.605], [6.433, 6.402, 13.288], [9.384, 7.95, 18.087], [2.585, 0.915, 17.349], [9.512, 4.054, 15.474], [9.495, 7.974, 12.136], [10.209, 3.355, 17.494], [2.356, 9.629, 14.089], [3.485, 9.14, 16.365], [5.395, 8.195, 16.527], [2.783, 3.661, 14.056], [0.861, 10.147, 20.118], [6.358, 1.15, 18.983], [6.964, 1.493, 13.623], [5.656, 4.048, 17.981], [7.618, 9.505, 20.19], [6.216, 3.742, 13.312], [10.274, 6.309, 12.71], [1.468, 2.657, 16.797], [5.484, 0.644, 15.968], [7.72, 3.438, 19.553]]}, "structure_after_r2SCAN": {"cell_angstrom": [10.5, 10.5, 29.0], "elements": "O Si O O O O Si O O O Si O O O Si O O Si O Si O Si O O O Si O Si Si O Si Si O O O O Si O O O O O Si O O O O O Si Si Si Si O O O O O O O O Si O O Si Si Si O O Si O Si O O Hf O Hf Hf Hf Hf O Hf O Hf Hf O O Hf O Hf O Hf O Hf O O Hf O O O Hf O Hf O O O O O O O O O O Hf O O O O O O O O O O O Hf Hf Hf O Hf O O Hf O O O O Hf O Hf O Hf O O O Zr Zr Sc O O O Zr O O O O Zr Zr O O O O O O Zr Sc O O", "tags": "01010000100110100100010101110100001000111101111011010101101111101001001111221122122112121211222211111221222112212122211112221221111212111222212111111111111111111111111", "positions_angstrom": [[2.121, 7.28, 5.175], [6.523, 8.748, 9.874], [10.264, 1.556, 7.91], [4.012, 5.13, 13.46], [2.691, 8.242, 7.664], [8.355, 8.876, 6.729], [4.831, 10.38, 6.058], [0.05, 10.174, 5.949], [9.148, 0.103, 12.5], [6.27, 8.581, 8.297], [0.687, 0.964, 6.686], [3.911, 0.272, 12.414], [1.465, 2.431, 9.807], [10.127, 7.461, 5.546], [2.471, 10.032, 12.466], [0.096, 8.623, 7.962], [5.405, 4.219, 6.324], [5.219, 6.097, 10.065], [1.073, 3.748, 7.514], [0.381, 2.865, 8.669], [3.674, 9.359, 5.48], [9.306, 3.665, 10.997], [3.021, 3.514, 5.652], [7.943, 9.394, 10.313], [0.8, 4.905, 5.191], [5.463, 5.133, 12.795], [8.993, 5.953, 16.511], [7.033, 10.512, 18.607], [0.868, 6.426, 5.758], [5.472, 4.95, 11.176], [1.425, 3.586, 5.939], [3.498, 0.993, 8.281], [4.831, 1.484, 5.584], [4.603, 10.494, 7.651], [7.923, 2.986, 11.45], [6.742, 6.724, 6.567], [9.913, 8.779, 6.499], [4.023, 2.496, 7.883], [3.542, 0.854, 9.891], [2.517, 3.002, 12.208], [1.708, 1.741, 14.765], [7.392, 8.08, 15.153], [6.857, 8.356, 6.811], [3.753, 6.697, 10.406], [2.504, 8.706, 11.593], [9.596, 3.459, 9.416], [6.328, 7.228, 10.393], [1.055, 6.288, 7.377], [2.364, 7.176, 11.048], [8.47, 9.296, 11.866], [1.317, 7.613, 8.267], [6.475, 7.92, 13.788], [0.813, 2.128, 5.536], [5.023, 8.382, 14.32], [2.126, 0.716, 7.429], [5.682, 1.778, 11.264], [1.353, 0.652, 11.97], [6.137, 9.443, 5.815], [9.439, 5.229, 11.169], [1.32, 7.268, 9.818], [4.696, 0.536, 11.002], [10.431, 2.814, 11.874], [1.701, 6.268, 12.202], [5.452, 5.758, 6.938], [6.719, 2.427, 12.326], [3.242, 7.932, 6.146], [4.287, 6.706, 6.331], [5.379, 9.69, 10.503], [4.372, 2.923, 6.34], [5.309, 5.519, 8.544], [1.375, 2.225, 11.41], [7.111, 8.884, 12.678], [4.016, 7.214, 20.656], [0.004, 6.354, 18.319], [2.184, 3.496, 21.644], [3.934, 4.91, 22.13], [2.264, 3.97, 19.472], [9.456, 3.464, 19.33], [3.934, 10.157, 22.143], [5.688, 6.022, 21.849], [7.162, 5.258, 17.672], [9.182, 3.492, 21.648], [0.434, 4.907, 22.13], [2.537, 7.863, 19.693], [7.352, 3.697, 16.069], [2.183, 0.77, 21.847], [9.41, 9.192, 19.497], [3.932, 8.783, 23.615], [1.995, 7.859, 15.339], [7.43, 3.534, 23.602], [6.077, 2.341, 15.189], [4.066, 4.644, 20.02], [9.184, 2.241, 23.232], [2.183, 8.744, 21.66], [3.93, 3.538, 23.6], [0.435, 10.155, 22.143], [2.121, 6.041, 18.676], [8.866, 5.348, 18.935], [6.247, 9.254, 17.88], [3.299, 0.601, 15.502], [4.098, 2.684, 14.98], [7.436, 4.908, 22.133], [0.433, 6.342, 23.66], [8.602, 0.261, 18.307], [3.934, 1.099, 23.66], [5.681, 3.497, 21.646], [5.681, 8.745, 21.66], [3.544, 2.183, 19.658], [9.496, 2.209, 14.867], [0.434, 1.098, 23.661], [0.436, 3.536, 23.6], [0.207, 7.349, 14.446], [2.184, 7.489, 23.239], [2.62, 3.862, 17.485], [7.439, 6.341, 23.663], [9.184, 0.764, 21.852], [5.686, 0.77, 21.849], [9.065, 5.219, 13.763], [5.834, 6.426, 16.679], [1.018, 4.232, 15.13], [0.878, 2.355, 19.182], [9.185, 6.02, 21.845], [9.182, 8.741, 21.658], [3.934, 6.343, 23.659], [5.451, 3.05, 19.499], [7.432, 10.155, 22.145], [5.684, 2.246, 23.23], [0.426, 4.771, 20.019], [2.246, 0.792, 19.228], [6.594, 6.453, 19.268], [3.242, 6.474, 15.791], [2.185, 2.246, 23.229], [3.515, 9.796, 19.816], [2.182, 6.022, 21.844], [10.0, 9.842, 15.357], [4.13, 7.676, 18.197], [5.594, 8.006, 19.647], [7.434, 1.096, 23.665], [9.185, 7.488, 23.239], [0.434, 8.783, 23.615], [5.686, 7.491, 23.241], [0.377, 7.673, 19.75], [7.429, 8.782, 23.616], [0.83, 7.673, 16.898], [10.341, 0.72, 14.019], [9.322, 8.014, 15.862], [3.908, 5.622, 17.467], [6.374, 6.384, 13.257], [9.072, 8.031, 17.956], [2.344, 0.987, 17.236], [9.316, 4.186, 15.35], [9.52, 8.086, 11.954], [10.014, 3.588, 17.379], [2.121, 9.731, 14.022], [3.29, 9.204, 16.217], [5.179, 8.31, 16.35], [2.656, 3.772, 14.026], [0.555, 10.249, 19.966], [6.054, 1.236, 18.8], [6.903, 1.468, 13.614], [5.405, 4.124, 17.83], [7.32, 9.621, 20.038], [6.136, 3.693, 13.26], [10.181, 6.387, 12.6], [1.209, 2.736, 16.683], [5.302, 0.616, 15.854], [7.441, 3.463, 19.469]]}, "run_times": ["melt and quench of 2 cells with the learned potential PET-MAD, 64 runs (167 atoms): 2,352 to 5,204 s each on 4 vCPUs (AMD EPYC, Intel Xeon).", "r²SCAN relaxation, 128 runs (167 atoms): 99 to 1,208 s each on 16 vCPUs (AMD EPYC, Intel Xeon).", "HSE06 single point, 4 runs (167 atoms): 460 to 646 s each on 16 vCPUs (AMD EPYC)."]}